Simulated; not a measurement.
{"molecule": "AuBr3", "what": "How gold tribromide ionises, takes up an electron and breaks into ions, in the gas", "formula": "AuBr3", "about": "Each species is calculated as one molecule in vacuum, in its lowest form found. Molecules are chosen to fill series, and some have never been made.", "series": ["The ions of MBr3, in the gas", "The ions of AuX3, in the gas", "The ions of AuBrₙ, in the gas", "Ions by the loss of Br from MBr3, in the gas", "Ions by the loss of X from AuX3, in the gas", "Ions by the loss of Br from AuBrₙ, in the gas"], "method": {"program": "PySCF 2.15.1, with density fitting. Our own code converges most of its orbitals, by direct minimisation, moves the atoms, and does some of its sums in a faster order.", "structures": "Relaxed in ωB97X-D3(BJ) and def2-TZVP (def2-SVP on C and H past 12 atoms), with core potentials beyond Kr, and with diffuse s and p functions for an anion. Differences of its forces gave the harmonic vibrations. Hirshfeld's charges and spins rest on spherical, spin-restricted Hartree–Fock atoms in their ground configurations, with fractional fillings.", "search": "A neutral's shapes, conformers and spins were searched with the learned potential OrbMol-v2, and then with DFT. Each ion was relaxed in its likely spins, first in def2-SVP, from the neutral's structure, from forms that the potential proposed and, with up to 8 atoms, from stretched and bent ones. It's the lowest form that any start reached, even if its bonds changed. Other isomers weren't searched for, and may lie lower. For AuBr2⁺, a low form with other bonds that the search had passed over was then tried in ωB97M-V. Whatever its spin, such a further form is given only if, with the shared terms, it's over 0.05 eV below the first in ωB97M-V, and below it in another functional too.", "energies": "Differences of single points on those structures, with all electrons and scalar relativity (X2C), in x2c-TZVPPall with diffuse s, p and d functions (on H, x2c-TZVPall with a diffuse s). Each electronic state is the lowest found in ωB97X-D3(BJ), and the other methods start from it. Open shells are unrestricted, and so is a singlet where that was found to lower it. The main method is ωB97M-V, whose VV10 term is added after convergence, and B2GP-PLYP is a double hybrid. Each species has the spin that is lowest in ωB97M-V, unless all three other functionals put another lower. PBE0, and r²SCAN more so, tend to spread a hole or an extra electron too widely, which makes such ions too stable. An anion counts only if it holds its electron, in ωB97M-V and at its own structure, since the energy of one that doesn't depends on the basis.", "CCSD(T)": "On BHandHLYP's determinant of the same state, in x2c-QZVPPall with diffuse s to f functions (on H, x2c-TZVPPall with diffuse s and p). The empty orbitals are cut to the natural ones with fillings over about 10⁻⁴, and MP2 adds the rest. The valence is correlated, with the outer core of groups 1 to 12 and the filled d shell of groups 13 and 14. It isn't extrapolated to a complete basis.", "shared_terms": "Every method's value includes the same spin–orbit shift, from two-component X2C with Boettger's screening, in a split-valence basis, with 30% exact and 70% non-collinear Slater exchange, whose spin part is scaled where a transition metal's spin would otherwise change. In tests that scaling itself lowered a state by up to 0.14 eV (2% of an ionisation energy), and which states had it isn't recorded. The shift can also miss much of a degenerate level's lowering, which matters most in small radicals of heavy metals. Adiabatic values and thresholds are for 0 K, with the same unscaled zero-point energies. Vertical ones have none. An affinity is positive where the anion lies below the neutral."}, "checks_against_measurements": ["On 24 measured vertical ionisation energies of transition metals' compounds (d⁰ and d¹⁰ halides and oxides, metallocenes and two carbonyls), ωB97M-V is off by a mean of 0.22 eV (2.3%), which passes the limit of 5% that was set beforehand, as do its trends. It had no case like this one, so this counts as unchecked.", "On 23 measured adiabatic ionisation energies of transition metals' compounds (small oxides, carbonyls, Cp compounds and three monofluorides), ωB97M-V is off by a mean of 0.22 eV (2.9%), which passes the limit of 5% that was set beforehand, as do its trends. It had no case like this one, so this counts as unchecked.", "On 36 measured adiabatic electron affinities of transition metals' compounds (mostly oxides and carbonyls, with only two halides), ωB97M-V is off by a mean of 0.20 eV (9.8%), which passes the limit of 12% that was set beforehand, as do its trends. Its mean signed error is -5.6%, and its largest is 0.82 eV. Its differences between related molecules are 32% off, and 71 of the 72 that are clearly not zero have the right sign. The other methods' mean errors are PBE0-D3(BJ) 9.5% on 36, r²SCAN-D4 10.7% on 36, B2GP-PLYP-D3(BJ) 18.5% on 36, CCSD(T) 4.9% on 30.", "On 14 measured vertical detachment energies (two thirds of them of metal halides' closed-shell anions), ωB97M-V is off by a mean of 0.13 eV (2.7%), but that is too few to judge. It gave no value for 1 more. Its mean signed error is -2.0%, and its largest is 0.22 eV. Its differences between related molecules are 17% off, and 5 of the 5 that are clearly not zero have the right sign. The other methods' mean errors are PBE0-D3(BJ) 11.1% on 14, r²SCAN-D4 15.0% on 14, B2GP-PLYP-D3(BJ) 5.4% on 14, CCSD(T) 1.2% on 14.", "On 16 measured thresholds of dissociative ionisation (of halomethanes, three hydrides and three carbonyls), ωB97M-V is off by a mean of 0.25 eV (2.1%), which passes the limit of 3% that was set beforehand, as do its trends. It had no case like this one, so this counts as unchecked.", "Vertical affinities and the other thresholds have no check of their own."], "check_of_the_search": "120 of these molecules, of up to 25 atoms, were drawn at random and calculated again from other starts, with twice the search. Of 63 main-group ones, 59 kept their ionisation energies and adiabatic affinity within 0.05 eV (about 0.5% of an ionisation energy), and in 1 a value changed by over 0.2 eV or only one search found the ion. Of 57 with a transition metal, 54 kept their ionisation energies and adiabatic affinity within 0.05 eV (about 0.5% of an ionisation energy), and in none a value changed by over 0.2 eV or only one search found the ion.", "check_in_a_second_code": "Psi4 1.11 repeated ωB97M-V's single points for 56 small molecules drawn at random, from its own first guess and with no search for the electronic state. Of 99 adiabatic ionisation energies and affinities, 88 agree within 0.02 eV (about 0.2% of an ionisation energy, or 1% of an affinity), and 9 differ by over 0.1 eV. In 8 of those Psi4's total energies are the higher, as they would be if it stopped in a higher state. The median difference is 0.3 meV. ", "doubts": ["Some of these results are doubtful; see the notes after them."], "ionisation": {"vertical_ionisation_energy": {"eV": {"ωB97M-V": 9.97, "PBE0-D3(BJ)": 9.82, "r²SCAN-D4": 9.65, "B2GP-PLYP-D3(BJ)": 10.07, "CCSD(T)": 9.96}, "agreement": "They agree on its sign, and span 0.42 eV (4% of ωB97M-V's).", "of_which_eV": {"spin–orbit": -0.21}}, "adiabatic_ionisation_energy": {"the_ion_is": "rearranged", "eV": {"ωB97M-V": 8.94, "PBE0-D3(BJ)": 9.08, "r²SCAN-D4": 9.25, "B2GP-PLYP-D3(BJ)": 9.22, "CCSD(T)": 9.11}, "agreement": "They agree on its sign, and span 0.31 eV (3% of ωB97M-V's).", "of_which_eV": {"zero-point": 0.0, "spin–orbit": -0.12}}, "the_ion's_relaxation_from_the_neutral's_structure_in_ωB97M-V_eV": -1.12, "the_orbital_that_is_emptied_in_ωB97M-V": {"percent_on": {"Br 4p": 94, "Au 5d": 6}, "rms_radius_Å": 2.6, "without_that_electron_it_is_a": "doublet"}, "notes": ["AuBr3⁺ has 1 stretched or broken Au–Br bond (3.64 Å) and 1 new Br–Br contact at a bonding distance (2.28 Å).", "A spectrum is unlikely to show the adiabatic value, since that form is so unlike the neutral, and a barrier may lie between them.", "In the search's def2-SVP, the lowest form with the neutral's bonds is a quartet 1.4 eV higher, which may not be a minimum."]}, "attachment": {"vertical_electron_affinity": {"eV": {"ωB97M-V": 4.18, "PBE0-D3(BJ)": 4.0, "r²SCAN-D4": 3.89, "B2GP-PLYP-D3(BJ)": 3.98, "CCSD(T)": 4.05}, "agreement": "They agree on its sign, and span 0.29 eV (7% of ωB97M-V's).", "of_which_eV": {"spin–orbit": -0.03}}, "adiabatic_electron_affinity": {"eV": {"ωB97M-V": 4.52, "PBE0-D3(BJ)": 4.34, "r²SCAN-D4": 4.25, "B2GP-PLYP-D3(BJ)": 4.31, "CCSD(T)": 4.38}, "agreement": "They agree on its sign, and span 0.27 eV (6% of ωB97M-V's).", "of_which_eV": {"zero-point": 0.01, "spin–orbit": -0.03}}, "anion's_vertical_detachment_energy": {"eV": {"ωB97M-V": 4.78, "PBE0-D3(BJ)": 4.54, "r²SCAN-D4": 4.39, "B2GP-PLYP-D3(BJ)": 4.51, "CCSD(T)": 4.58}, "agreement": "They agree on its sign, and span 0.39 eV (8% of ωB97M-V's).", "of_which_eV": {"spin–orbit": -0.04}}, "the_ion's_relaxation_from_the_neutral's_structure_in_ωB97M-V_eV": -0.33, "the_extra_electron's_orbital_in_the_relaxed_anion_in_ωB97M-V": {"percent_on": {"Br 4p": 66, "Au 5d": 26, "Au 6s": 5}, "rms_radius_Å": 2.3, "without_that_electron_it_is_a": "singlet"}}, "breaking": {"a_threshold_is": "The least energy that an electron has to bring, for two parts at rest in their lowest forms. An ion can appear later than that, since no barrier or rate of breaking is calculated, and attachment happens only at the molecule's resonances, which aren't calculated either. A negative threshold means that the step gives out energy. To break a bond into neutrals or an ion pair, an electron usually has to excite the molecule first, which can take several eV more than the energy given. Only the breaks that are listed were calculated, and another, such as one within a ligand or the loss of H2 or HX, may need less.", "breaks": [{"parts": [{"species": "AuBr2", "name": "gold dibromide", "spins": {"AuBr2": "doublet", "AuBr2⁺": "singlet", "AuBr2⁻": "singlet"}, "in_ωB97M-V_eV": {"adiabatic ionisation energy, to AuBr2⁺ (rearranged)": 9.91, "adiabatic electron affinity": 4.43}, "notes": ["AuBr2⁺ has 1 stretched or broken Au–Br bond (3.65 Å) and 1 new Br–Br contact at a bonding distance (2.28 Å).", "In the search's def2-SVP, the lowest form with the neutral's bonds is a triplet 0.3 eV higher, which may not be a minimum."]}, {"species": "Br", "name": "bromine atom", "spins": {"Br": "doublet", "Br⁺": "triplet", "Br⁻": "singlet"}, "in_ωB97M-V_eV": {"adiabatic ionisation energy": 11.71, "adiabatic electron affinity": 3.23}}], "thresholds": [{"bond dissociation energy at 0 K": "AuBr3 → AuBr2 + Br", "eV": {"ωB97M-V": 0.84, "PBE0-D3(BJ)": 0.89, "r²SCAN-D4": 0.96, "B2GP-PLYP-D3(BJ)": 0.96, "CCSD(T)": 0.93}, "agreement": "They agree on its sign, and span 0.12 eV (14% of ωB97M-V's).", "of_which_eV": {"zero-point": -0.02, "spin–orbit": -0.33}}, {"dissociative ionisation": "e⁻ + AuBr3 → AuBr2⁺ (rearranged) + Br + 2 e⁻", "eV": {"ωB97M-V": 10.74, "PBE0-D3(BJ)": 11.17, "r²SCAN-D4": 11.72, "B2GP-PLYP-D3(BJ)": 11.21, "CCSD(T)": 11.05}, "agreement": "They agree on its sign, and span 0.98 eV (9% of ωB97M-V's).", "of_which_eV": {"zero-point": -0.03, "spin–orbit": -0.03}, "dissociation_energy_of_AuBr3⁺_into_these_in_ωB97M-V_eV": 1.8}, {"dissociative ionisation": "e⁻ + AuBr3 → AuBr2 + Br⁺ + 2 e⁻", "eV": {"ωB97M-V": 12.55, "PBE0-D3(BJ)": 12.64, "r²SCAN-D4": 12.77, "B2GP-PLYP-D3(BJ)": 12.63, "CCSD(T)": 12.6}, "agreement": "They agree on its sign, and span 0.22 eV (2% of ωB97M-V's).", "of_which_eV": {"zero-point": -0.02, "spin–orbit": -0.39}, "dissociation_energy_of_AuBr3⁺_into_these_in_ωB97M-V_eV": 3.6}, {"dissociative attachment": "e⁻ + AuBr3 → AuBr2⁻ + Br", "eV": {"ωB97M-V": -3.59, "PBE0-D3(BJ)": -3.2, "r²SCAN-D4": -2.94, "B2GP-PLYP-D3(BJ)": -3.32, "CCSD(T)": -3.5}, "agreement": "They agree on its sign, and span 0.65 eV (18% of ωB97M-V's).", "of_which_eV": {"zero-point": -0.03, "spin–orbit": -0.05}, "dissociation_energy_of_AuBr3⁻_into_these_in_ωB97M-V_eV": 0.93}, {"dissociative attachment": "e⁻ + AuBr3 → AuBr2 + Br⁻", "eV": {"ωB97M-V": -2.39, "PBE0-D3(BJ)": -2.37, "r²SCAN-D4": -2.37, "B2GP-PLYP-D3(BJ)": -2.28, "CCSD(T)": -2.33}, "agreement": "They agree on its sign, and span 0.11 eV (5% of ωB97M-V's).", "of_which_eV": {"zero-point": -0.02, "spin–orbit": -0.18}, "dissociation_energy_of_AuBr3⁻_into_these_in_ωB97M-V_eV": 2.13}, {"ion pair": "e⁻ + AuBr3 → AuBr2⁺ (rearranged) + Br⁻ + e⁻", "eV": {"ωB97M-V": 7.51, "PBE0-D3(BJ)": 7.91, "r²SCAN-D4": 8.39, "B2GP-PLYP-D3(BJ)": 7.98, "CCSD(T)": 7.79}, "agreement": "They agree on its sign, and span 0.88 eV (12% of ωB97M-V's).", "of_which_eV": {"zero-point": -0.03, "spin–orbit": 0.13}}]}], "notes": ["In ωB97M-V the lowest dissociative ionisation here is e⁻ + AuBr3 → AuBr2⁺ (rearranged) + Br + 2 e⁻, at 10.74 eV. It's the lowest in the other methods too.", "Of the thresholds given, the lowest whose ion keeps its own bonds is e⁻ + AuBr3 → AuBr2 + Br⁺ + 2 e⁻, at 12.55 eV.", "In ωB97M-V the lowest dissociative attachment here is e⁻ + AuBr3 → AuBr2⁻ + Br, at -3.59 eV. It's the lowest in the other methods too."]}, "structures": [{"species": "AuBr3", "spin": "singlet", "spins_relaxed": ["singlet", "triplet"], "electronic_energies_of_other_low_spins_over_this_one_eV": {"triplet": {"ωB97M-V": 0.49, "PBE0-D3(BJ)": 0.44, "r²SCAN-D4": 0.49, "B2GP-PLYP-D3(BJ)": 0.63}}, "starts_relaxed": {"by the learned potential": 34, "by DFT": 11}, "in_ωB97X-D3(BJ)": {"parts": [{"part": "Au", "count": 1, "Hirshfeld_charge_e": 0.46}, {"part": "Br", "count": 1, "distances_Å": {"Au–Br": 2.346}, "Hirshfeld_charge_e": -0.04}, {"part": "Br", "count": 2, "distances_Å": {"Au–Br": 2.366}, "Hirshfeld_charge_e": -0.21}], "angles_degrees": {"Br–Au–Br": [95, 170]}, "zero_point_energy_eV": 0.063, "harmonic_wavenumbers_cm⁻¹": "39 82 83 241 281 296", "atoms_Å": "Au 0.000 0.000 0.000; Br -0.388 1.538 -1.729; Br -2.110 0.310 1.024; Br 2.178 -0.575 -0.724"}}, {"species": "AuBr3⁺", "spin": "doublet", "⟨S²⟩_in_ωB97M-V": 0.75, "spins_relaxed": ["doublet", "quartet"], "starts_relaxed": {"by the learned potential": 22, "by DFT": 8}, "in_ωB97X-D3(BJ)": {"parts": [{"part": "Au", "count": 1, "Hirshfeld_charge_e": 0.33, "Hirshfeld_spin": 0.16}, {"part": "Br", "count": 1, "distances_Å": {"Au–Br": 3.636}, "Hirshfeld_charge_e": 0.17, "Hirshfeld_spin": 0.0}, {"part": "Br", "count": 1, "distances_Å": {"Au–Br": 2.434}, "Hirshfeld_charge_e": 0.23, "Hirshfeld_spin": 0.02}, {"part": "Br", "count": 1, "distances_Å": {"Au–Br": 2.35}, "Hirshfeld_charge_e": 0.28, "Hirshfeld_spin": 0.82}], "angles_degrees": {"Br–Au–Br": [38, 143, 179]}, "zero_point_energy_eV": 0.058, "harmonic_wavenumbers_cm⁻¹": "37 49 82 190 246 337", "atoms_Å": "Au 0.000 0.000 0.000; Br -3.267 0.667 -1.452; Br -2.053 1.248 0.390; Br 1.994 -1.195 -0.346"}}, {"species": "AuBr3⁻", "spin": "doublet", "⟨S²⟩_in_ωB97M-V": 0.76, "starts_relaxed": {"by the learned potential": 18, "by DFT": 6}, "in_ωB97X-D3(BJ)": {"parts": [{"part": "Au", "count": 1, "Hirshfeld_charge_e": 0.22, "Hirshfeld_spin": 0.42}, {"part": "Br", "count": 1, "distances_Å": {"Au–Br": 2.525}, "Hirshfeld_charge_e": -0.37, "Hirshfeld_spin": 0.37}, {"part": "Br", "count": 2, "distances_Å": {"Au–Br": 2.429}, "Hirshfeld_charge_e": -0.43, "Hirshfeld_spin": 0.1}], "angles_degrees": {"Br–Au–Br": [99, 100, 161]}, "zero_point_energy_eV": 0.051, "harmonic_wavenumbers_cm⁻¹": "46 65 74 186 206 249", "atoms_Å": "Au 0.000 0.000 0.000; Br -0.763 0.828 -2.260; Br -2.053 0.320 1.258; Br 2.293 -0.595 -0.541"}}], "notes_on_the_results": {"doubts": ["The spin–orbit shift, which is only rough for a transition metal's ions, is 0.39 eV for e⁻ + AuBr3 → AuBr2 + Br⁺ + 2 e⁻ (and over 0.3 eV for 1 more threshold).", "The methods disagree on the spin of AuBr2⁺: the triplet is lower in r²SCAN-D4, by up to 0.63 eV. The relaxed AuBr2⁺ is taken as the singlet in every method.", "In ωB97M-V, AuBr3⁺ at the neutral's structure is a mixture of spins (⟨S²⟩ is 0.99, against 0.75 for a pure doublet), and no energy is corrected for that.", "In r²SCAN-D4, AuBr3⁺ at the neutral's structure slid away from the electronic state that it started in."]}, "run_times": ["search over shapes, conformers and spins, with the learned potential OrbMol-v2, 2 runs (3 to 4 atoms): 10 to 16 s each on 4 vCPUs (AMD EPYC).", "ωB97X-D3(BJ) relaxations of a neutral species, with its vibrations, and its single points in four functionals and with spin–orbit coupling, and its ions at that structure, its Hartree–Fock orbitals and its dipole in small fields, in PySCF (4 atoms): 1,695 s on 8 vCPUs (Intel Xeon).", "CCSD(T) in a quadruple-zeta basis, in PySCF, 12 runs (3 to 4 atoms): 108 to 2,177 s each on 16 vCPUs (AMD EPYC, Intel Xeon).", "search over the ions' shapes, conformers and spins, with the learned potential OrbMol-v2, 2 runs (3 to 4 atoms): 18 to 22 s each on 4 vCPUs (AMD EPYC, Intel Xeon).", "ωB97X-D3(BJ) relaxations of a cation, with its vibrations, and its single points in four functionals and with spin–orbit coupling, in PySCF (4 atoms): 2,338 s on 8 vCPUs (AMD EPYC).", "ωB97X-D3(BJ) relaxations of an anion, with its vibrations, and its single points in four functionals and with spin–orbit coupling, in PySCF (4 atoms): 796 s on 8 vCPUs (Intel Xeon).", "ωB97X-D3(BJ) relaxations of a neutral species, with its vibrations, and its single points in four functionals and with spin–orbit coupling, and its ions at that structure, its Hartree–Fock orbitals and its dipole in small fields, in PySCF, 2 runs (1 to 3 atoms): 18 to 818 s each on 4 vCPUs (AMD EPYC).", "ωB97X-D3(BJ) relaxations of a cation, with its vibrations, and its single points in four functionals and with spin–orbit coupling, in PySCF, 2 runs (1 to 3 atoms): 17 to 775 s each on 4 vCPUs (AMD EPYC).", "ωB97X-D3(BJ) relaxations of an anion, with its vibrations, and its single points in four functionals and with spin–orbit coupling, in PySCF, 2 runs (1 to 3 atoms): 22 to 497 s each on 4 vCPUs (AMD EPYC).", "ωB97X-D3(BJ) relaxations of a cation, with a single point in ωB97M-V, in PySCF (3 atoms): 55 s on 4 vCPUs (AMD EPYC).", "CCSD(T) in a quadruple-zeta basis, in PySCF, 3 runs (1 atoms): 13 to 16 s each on 4 vCPUs (AMD EPYC).", "a repeat of a neutral's Hartree–Fock orbitals, in PySCF (4 atoms): 20 s on 16 vCPUs (AMD EPYC)."]}